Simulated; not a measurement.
{"formula": "TbNi3Ga2", "space_group": "P6/mmm", "property": "plasma frequency and Fermi velocity", "method": {"name": "r²SCAN", "program": "Our DFT code and BoltzTraP2 26.3.1", "known_error": "In our tests on 28 metals, its plasma frequencies missed the measured ones by 13% in the median and were mostly too high, most of all in the magnets Fe and FeSn, at 1.7 and 2.6 times the measured."}, "notes": ["BoltzTraP2 interpolated the bands from 459 irreducible k-points. The sums over the Fermi surface are at 300 K, without spin–orbit coupling. The plasma frequency is Drude's, unscreened. All electrons are taken to have one mean free path λ, which isn't calculated. Correlations that make electrons heavier are left out.", "The remaining notes are on the crystal's structure and ground state.", "Tb is calculated as trivalent, with its 4f electrons held in the core, so their moment and levels are left out. Its PAW file is pslibrary's, regenerated with an added f projector that was set by agreement with VASP."], "values": {"plasma_frequency_eV": 4.02, "rms_fermi_velocity_1e5_m_per_s": 4.37, "resistivity_times_mean_free_path_1e-16_ohm_m2": 14.9, "lowest_plasma_frequency_eV": 2.14, "highest_plasma_frequency_eV": 6.26, "resistivity_times_mean_free_path_along_best_axis_1e-16_ohm_m2": 6.56, "resistivity_times_mean_free_path_along_worst_axis_1e-16_ohm_m2": 40.8}, "structure": {"cell": {"a": 8.852, "c": 3.89}, "sites": [["Tb", "1a", 0, 0, 0], ["Tb", "2d", "1/3", "2/3", 0.5], ["Ni", "3f", 0.5, 0, 0], ["Ni", "6l", 0.1796, 0.3592, 0], ["Ga", "6k", 0.3159, 0, 0.5]], "relaxed_in": "r²SCAN", "starting_structure": "a calculated one from the Materials Project"}, "ground_state": {"method": "r²SCAN", "program": "our DFT code", "energy_above_hull_meV_per_atom": 11, "magnetic_order_without_4f_moments": "none"}, "notes_on_the_results": {"notes": ["The plasma frequency is 2.14 eV in the ab plane and 6.26 along c, with a root mean square of 4.02. On their own k-mesh, these sums have 0.47 states per eV and atom at the Fermi level.", "The resistivity times λ is 40.8 × 10⁻¹⁶ Ω m² in the ab plane and 6.56 along c, with a harmonic mean of 14.9.", "The remaining notes are on the crystal's structure and ground state.", "The crystal lies 11 meV per atom above another structure of this formula, one from the Materials Project in space group P-62m."]}, "run_times": {"this_property": ["Our DFT code, r²SCAN single point with band energies, 7 runs (18 atoms, 250 k-points): from 15 s (bands at 42 k-points) to 52 s (bands at 320 k-points) on 16 vCPUs (AMD EPYC), summing to 4.1 min.", "BoltzTraP2, band interpolation and Boltzmann transport, 4 runs (18 atoms, 11 bands): from 5 s (42 irreducible k-points) to 8 s (459 irreducible k-points) on 4 vCPUs (AMD EPYC), summing to 24 s.", "Together these used 67 vCPU-minutes."]}}